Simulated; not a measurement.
{"formula": "Zr2Rh2BiSb", "space_group": "Pm", "property": "refractive index and optical absorption", "method": {"name": "r²SCAN by independent particles, moved to HSE06's gap, without excitons, local fields, phonons or spin–orbit coupling", "program": "dft", "known_error": "In our tests on 54 crystals with direct gaps over 1.2 eV, it missed the refractive index measured below the gap by 3% on average, while Abbe numbers were about a quarter too high, and absorption near the edge was often only half the measured."}, "notes": ["If p, d or f levels of Bi and Sb form a band edge, spin–orbit coupling mixes them, which can brighten a weak or forbidden transition, though not one that parity forbids.", "The onsets share the error of HSE06's gap. In our tests on 13 compounds of Ru, Rh or Os without moments, to which it gave under 2.3 eV, HSE06's gap was always wider than the measured one, by 0.35 eV on average."], "caution": "Some of these results are doubtful; see the notes after them.", "values": {"refractive_index_at_long_wavelengths": 3.95, "electronic_permittivity": 15.6, "refractive_index_at_589_nm": 5.31, "refractive_index_at_589_nm_by_polarisation": {"along b": 5.29, "at 44° from c": 5.31, "at 25° from a": 5.33}, "birefringence_at_long_wavelengths": 0.003, "birefringence_at_589_nm": 0.036, "abbe_number": null, "onset_of_direct_absorption_at_1_per_μm_eV": 2.05, "onset_above_band_gap_eV": 0.63, "onset_of_direct_absorption_at_10_per_μm_eV": 2.18, "direct_absorption_at_589_nm_per_μm": 2.6, "efficiency_of_an_ideal_solar_cell_0.5_μm_thick_by_direct_absorption_percent": 15.3}, "structure": {"cell": {"a": 11.001, "b": 4.489, "c": 11.008, "beta": 109.49}, "sites": [["Zr", "1a", 0, 0, 0], ["Zr", "1a", 0.2469, 0, 0.751], ["Zr", "1a", 0.4973, 0, 0.5025], ["Zr", "1a", 0.749, 0, 0.2564], ["Zr", "1b", 0.1233, 0.5, 0.3808], ["Zr", "1b", 0.374, 0.5, 0.1274], ["Zr", "1b", 0.6212, 0.5, 0.8754], ["Zr", "1b", 0.8747, 0.5, 0.6269], ["Rh", "1a", 0.002, 0, 0.7516], ["Rh", "1a", 0.2466, 0, 0.5059], ["Rh", "1a", 0.5029, 0, 0.257], ["Rh", "1a", 0.7479, 0, 0.0019], ["Rh", "1b", 0.1245, 0.5, 0.1226], ["Rh", "1b", 0.3694, 0.5, 0.8734], ["Rh", "1b", 0.6183, 0.5, 0.6232], ["Rh", "1b", 0.8742, 0.5, 0.3834], ["Bi", "1a", 0.2483, 0, 0.2532], ["Bi", "1a", 0.4979, 0, 0.0028], ["Bi", "1a", 0.7484, 0, 0.7513], ["Bi", "1b", 0.8741, 0.5, 0.1286], ["Sb", "1a", 0.9983, 0, 0.5031], ["Sb", "1b", 0.1236, 0.5, 0.8762], ["Sb", "1b", 0.3723, 0.5, 0.6271], ["Sb", "1b", 0.6235, 0.5, 0.3784]], "relaxed_in": "r²SCAN", "starting_structure": "a calculated one from the Open Quantum Materials Database"}, "ground_state": {"method": "r²SCAN", "program": "dft", "energy_above_hull_meV_per_atom": 1, "magnetic_order": "none"}, "notes_on_the_results": {"notes": ["Every transition is moved up by 0.21 eV, which makes the least direct gap 1.42 eV, as in HSE06. That is also its band gap.", "The transition across r²SCAN's least direct gap, at Γ, is weak: its Kane energy 2|p|²/m is 0.01 eV, as a mean over polarisations. That is summed over the 3 transitions within about 0.03 eV of the lowest. The first transition at that point whose mean Kane energy is 1 eV or more lies 0.93 eV higher.", "Direct absorption that is under 1 per μm, but can still matter in a thick piece, begins at the least direct gap of 1.42 eV.", "The polarisations' onsets lie close together: their spread, from where one reaches 1 per μm to where all do, is 0.02 eV.", "Up to 8 eV, the mean ε₂, smoothed by 0.1 eV, has peaks of 35 at 2.8 eV, 31 at 3.2 eV and 19 at 4.6 eV.", "Light of 589 nm lies above the direct gap, so the index there is the real part of a complex one, which we haven't tested and which can change fast with the wavelength. The mean index rises by 1.4069 from 656 to 486 nm, for an Abbe number of 3.1, which doesn't count, since the crystal absorbs at or near those wavelengths.", "Sunlight (AM1.5G) offers 32.0 mA/cm² above the band gap of 1.42 eV, of which a film 500 nm thick on a mirror, with no reflection at its front, absorbs 15.1. With only the radiative loss of a perfect absorber with that gap, a film's efficiency would be 15.3%.", "Spin–orbit coupling, which is left out, narrows the least direct gap by 0.08 eV, and may move the onsets by as much.", "The remaining notes are on the crystal's structure and ground state.", "Spin–orbit coupling narrows the gap in r²SCAN little, if at all. In our tests on such compounds of Pb, Bi or Po, that gap was typically 20 to 30% narrower than HSE06's, which may itself be too wide."]}, "run_times": {"this_property": ["HSE06 single point with band energies (24 atoms, 48 k-points, bands at 4 k-points): 86 s on 32 vCPUs (AMD EPYC).", "r²SCAN single point with independent-particle optics (24 atoms, 40 k-points, 20-point k-mesh for the optics, 353 bands, k·p interpolation between the k-points): 5.8 min on 4 vCPUs (AMD EPYC).", "r²SCAN single point with independent-particle optics (24 atoms, 40 k-points, 1 k-point for the optics, 115 empty bands): 40 s on 16 vCPUs (AMD EPYC).", "Together these used 80 vCPU-minutes."]}}